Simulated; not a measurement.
{"formula": "Y2Nb3Ge4", "space_group": "Pnma", "property": "Bader charges", "method": {"name": "r²SCAN, with Bader's analysis of the density", "program": "our DFT code", "known_error": "In our tests on over 100 crystals, our DFT code's and VASP's mean charges of an element differed by 0.01 e in the median, and by about 0.3 e at most, in perchlorates, where our DFT code's match a calculation with all the electrons."}, "notes": ["Sites are numbered by element in the order of the structure's list, and are given only where an element's atoms differ by 0.05 e or more.", "A Bader charge is not an oxidation state: in a salt it's usually smaller, and in an alloy it also counts how the atoms share the space.", "Our own script averages the atoms' charges, and gives any maximum of the density on a bond between two like atoms of a non-metal or metalloid to those atoms.", "Electrons between the atoms, as in an electride, count as an atom's unless the density has a maximum there."], "values": {"mean_charges_e": {"Y": 1.58, "Nb": 0.76, "Ge": -1.36}, "charges_of_unlike_sites_e": {"Nb1": 0.68, "Nb2": 0.8, "Ge1": -1.26, "Ge2": -1.35, "Ge3": -1.41}, "mean_basin_volumes_Å3": {"Y": 15.2, "Nb": 16.8, "Ge": 22.3}}, "structure": {"cell": {"a": 6.994, "b": 13.542, "c": 7.183}, "sites": [["Y", "8d", 0.0027, 0.0956, 0.174], ["Nb", "4c", 0.1647, 0.25, 0.5138], ["Nb", "8d", 0.1594, 0.627, 0.3277], ["Ge", "4c", 0.0404, 0.25, 0.8783], ["Ge", "4c", 0.3051, 0.25, 0.135], ["Ge", "8d", 0.1735, 0.0416, 0.5389]], "relaxed_in": "r²SCAN", "starting_structure": "a calculated one from the Materials Project"}, "ground_state": {"method": "r²SCAN", "program": "our DFT code", "energy_above_hull_meV_per_atom": 0, "magnetic_order": "none"}, "run_times": {"this_property": ["Our DFT code, r²SCAN single point with Bader charges (36 atoms, 144 k-points): 62 s on 16 vCPUs (AMD EPYC)."]}}